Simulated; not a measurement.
{"formula": "YFe2", "space_group": "Fd-3m", "property": "magnetocrystalline anisotropy and orbital moments", "method": {"name": "r²SCAN with spin–orbit coupling, by second variation with a local stand-in for r²SCAN's exchange–correlation kernel in the spins' response", "program": "dft", "known_error": "We haven't tested its orbital moments against measurements."}, "notes": ["Orbital moments are means over a site's atoms, within atomic spheres, in second variation, and positive where parallel to the atom's spin.", "The finest k-mesh has 343 points, with 66 empty bands and a smearing of 0.1 eV.", "The remaining notes are on the crystal's structure and ground state.", "r²SCAN puts the magnetic metals Cr, Fe and Co too low in energy beside many of their compounds, so one that has been made can seem unstable, most of all where that element is among its competing phases.", "r²SCAN can give a metal moments that are too large, or that the real one lacks, and can choose the wrong order."], "values": {"anisotropy_constant_MJ_per_m3": null, "spin_magnetisation_T": 0.86, "orbital_moments_μB": {"spins along a": {"Y": -0.006, "Fe": 0.038}}}, "measured": ["Measured: saturation moment per atom 0.9667 μB (4.2 K, saturation magnetization).", "Measured: saturation moment per atom 0.97 μB.", "Measured: saturation moment per atom 0.967 μB (0 K)."], "structure": {"origin_choice": 2, "cell": {"a": 7.36}, "sites": [["Y", "8a", 0.125, 0.125, 0.125], ["Fe", "16d", 0.5, 0.5, 0.5]], "relaxed_in": "r²SCAN", "starting_structure": "a calculated one from the Materials Project"}, "ground_state": {"method": "r²SCAN", "program": "dft", "energy_above_hull_meV_per_atom": 56, "magnetic_order": "ferrimagnetic"}, "notes_on_the_results": {"notes": ["Spin–orbit coupling is added to the collinear state by second variation. In r²SCAN the spin moments within atomic spheres are Y −0.56, Fe 2.58 μB.", "The crystal and its order are cubic, so to second order in the coupling no direction is favoured. The fourth-order constant that is left isn't calculated. In a metal it is usually some hundredths of a MJ/m³, but can be much more where an atom has a large orbital moment."]}, "run_times": {"this_property": ["r²SCAN single point with force-theorem magnetic anisotropy (6 atoms, 7×7×7 k-mesh, spin-polarised): 15 s on 4 vCPUs (AMD EPYC)."]}}